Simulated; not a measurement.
{"formula": "ZrNiZn11", "space_group": "C2/m", "property": "Bader charges", "method": {"name": "r²SCAN, with Bader's analysis of the density", "program": "our DFT code", "known_error": "In our tests on over 100 crystals, our DFT code's and VASP's mean charges of an element differed by 0.01 e in the median, and by about 0.3 e at most, in perchlorates, where our DFT code's match a calculation with all the electrons."}, "notes": ["Sites are numbered by element in the order of the structure's list, and are given only where an element's atoms differ by 0.05 e or more.", "A Bader charge is not an oxidation state: in a salt it's usually smaller, and in an alloy it also counts how the atoms share the space.", "Our own script averages the atoms' charges, and gives any maximum of the density on a bond between two like atoms of a non-metal or metalloid to those atoms.", "Electrons between the atoms, as in an electride, count as an atom's unless the density has a maximum there."], "values": {"mean_charges_e": {"Zr": 1.48, "Ni": -0.46, "Zn": -0.09}, "charges_of_unlike_sites_e": {"Zn1": -0.04, "Zn2": -0.16, "Zn3": -0.14, "Zn4": -0.03}, "mean_basin_volumes_Å3": {"Zr": 16.0, "Ni": 13.1, "Zn": 14.1}}, "structure": {"cell": {"a": 4.992, "b": 12.18, "c": 6.556, "beta": 112.28}, "sites": [["Zr", "2a", 0, 0, 0], ["Ni", "2c", 0, 0, 0.5], ["Zn", "2d", 0, 0.5, 0.5], ["Zn", "4e", 0.25, 0.25, 0], ["Zn", "8j", 0.1131, 0.3951, 0.2157], ["Zn", "8j", 0.1623, 0.1711, 0.3553]], "relaxed_in": "r²SCAN", "starting_structure": "a calculated one from the Alexandria database"}, "ground_state": {"method": "r²SCAN", "program": "our DFT code", "energy_above_hull_meV_per_atom": 18, "magnetic_order": "none"}, "run_times": {"this_property": ["Our DFT code, r²SCAN single point with Bader charges (13 atoms, 480 k-points): 26 s on 16 vCPUs (AMD EPYC)."]}}